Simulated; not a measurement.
{"title": "Selective deposition: MoCl₅ [molybdenum pentachloride] on a layer of the inhibitor APTES [(3-aminopropyl)triethoxysilane] on amorphous Al₂O₃ with 7.2 OH per nm²", "layer": {"each_molecule_binds_by": "APTES + H* → SiC₇H₁₈NO₂* + C₂H₆O", "molecules_in_the_full_cell": 1, "molecules_per_nm2": 0.9, "note": "The layer is taken as given here, whether or not it would form and last at a process's temperature."}, "notation": "A star marks what is bound to the surface, and an inhibitor's group is written as its formula in square brackets.", "series": [{"series": "Selective deposition: MoCl₅ [molybdenum pentachloride] on a layer of APTES [(3-aminopropyl)triethoxysilane] on each surface", "what_changes": "the surface"}, {"series": "Selective deposition: each precursor on a layer of APTES [(3-aminopropyl)triethoxysilane] on amorphous Al₂O₃ with 7.2 OH per nm²", "what_changes": "the precursor"}, {"series": "Selective deposition: MoCl₅ [molybdenum pentachloride] on a layer of each inhibitor on amorphous Al₂O₃ with 7.2 OH per nm²", "what_changes": "the inhibitor"}], "method": {"slab": "The slab was cut from a glass that the learned potential PET-MAD-S 1.6 quenched from the melt, and that r²SCAN+rVV10 relaxed to zero stress. Its lower part is held, and carries three split water molecules. That potential placed the water, and annealed the slab, and r²SCAN+rVV10 then chose among several forms. Learned potentials proposed the layer's packing. For this record DFT relaxed all but the 52 held atoms of the slab's 139 (Al₃₆SiC₇H₃₁NO₆₃), in a periodic cell of 10.36 by 10.70 Å at 90° (1.11 nm²) that is 27.5 Å high.", "dft": "Plane-wave PAW DFT, with a cutoff of 540 eV (around which the plane waves fade out), the Γ point alone, Gaussian smearing of 0.01 eV and a dipole correction. Each gas is one molecule in a box, at the same cutoff. Structures were converged on r²SCAN+rVV10's own forces, to 0.05 eV/Å, or at worst 0.1, unless a doubt says otherwise, by our optimiser, in which a learned potential only chooses the next point. Each energy is then a single point with a search for lower electronic states, magnetic ones included. The values in HSE06-D3(BJ), optB88-vdW and rev-vdW-DF2 are such single points on r²SCAN+rVV10's structures, and not those methods' own minima or saddles.", "search": "The structures were proposed by the potential PET-MAD (PET-MAD-S 1.6, learned from r²SCAN without spin), with D3(BJ) added. For binding, the whole precursor was dropped on the layer from up to 32 starts, and the lowest were briefly annealed with the layer. A reaction's own start counts as bound too, unless the potential's way in to it has a hump that would hinder it. A lower start behind such a hump is noted, or listed as a reaction if it binds by over 1.8 eV. Each search's energies count from the lowest, in DFT, of a few forms of the layer alone, among them any lower one that it had itself made. These reactions were searched, unless a note says otherwise: up to three sorts with the face itself, at the roomiest places that the layer leaves, and the likeliest of a few sorts of attack on the inhibitor. For each, the precursor was lowered into the layer from up to 32 starts, held with its bonds half made, and annealed. The lowest structures were climbed to saddles, or scanned along those bonds. Where the top was low, the precursor was also drawn back out by stages, to look for a higher point on its way in. DFT then converged the best path's top and its products, but didn't follow the path between them. A saddle has a negative curvature in DFT along the reacting bonds, and may have soft unstable motions besides. Where none was reached, the top is a structure that springs held, without the springs' energy, which can lie above or below the true saddle. Where the way in has a top too, the values are for the one whose free energy at 500 K is estimated to be higher, and each rate takes whichever is higher by its own method and temperature. A second learned potential also annealed some of the best structures, and its structure is used where DFT found that clearly lower. A lower pose or path, or another reaction altogether, may exist.", "states": "All of these are r²SCAN+rVV10's, unless a key names another method. An atom's number is its place in the cell, and a bonded neighbour is any atom within about 1.3 times the sum of the covalent radii, which at a saddle can be a mere contact. Energies count from the surface before the step, with any arriving gas far away. Atoms' moments are Hirshfeld's. A slab's gap and edges are those of the whole thin slab at its k-points, surface states and underside included, so they aren't the material's own. The dipole is the whole cell's, and is positive where its positive end is on top. The room above a site is the mean distance to the inhibitors' nearest heavy atom from points 1.5, 3 and 4.5 Å above it, each counted up to 6 Å. Positions are those of the precursor and the atoms that hold it, with the vacuum along +z.", "rates": "Rates are by transition-state theory, from each named method's energies on r²SCAN+rVV10's structures, with a value for each temperature. The spread is the range of the methods' logarithms. rev-vdW-DF2 and optB88-vdW are close kin, so their agreement shows little. Gases are ideal, with their translation, rigid rotation, symmetry number and spin. Calculated vibrations are r²SCAN+rVV10's harmonic ones, of the whole molecule and of the surface's light atoms that it engages. A small imaginary one counts as real, and any under 50 cm⁻¹ is raised to that. Vibrations from the clean face are r²SCAN+rVV10's harmonic ones for the same sort of state without the inhibitor, so they leave out any entropy that crowding takes. Estimated vibrations come from a rule of ours, which turns a gas's rigid motions into soft vibrations and is fitted to calculated ones, so their prefactors are only typical ones. On 919 calculated states, most of them outside that fit, it misses the free energy's thermal part by 12% on average (about 13-fold in a rate at 280 °C), and by far more with bulky ligands, so it's shifted to match a like calculated state where there is one. Every site is taken to cover 0.2 nm², to match the calculated one, to ignore its neighbours and to trap each molecule that strikes it while it's empty. Desorption follows from that by detailed balance. “At once” marks a constant over kT/h, about 10¹³ s⁻¹, where this theory fails and no spread is given. A reaction's rate is how fast an unreacted site is converted for good, if that were its only reaction. A product can fall back until its by-product leaves, or until a further step uses it up, which is assumed to take a second. Only the time that a site spends unreacted is counted, so a rate can exceed that step's. The rate includes the wait for a molecule, so it can't exceed the collisions, and methods that all reach that limit may still differ on the barrier. Tunnelling, other conformers and a weakly bound molecule's free gliding are left out, so the spread isn't the whole error. These are single steps on an ideal face, and not rates of growth."}, "known_errors": ["This method's transition states missed our check against measurements: r²SCAN+rVV10 put 18 of 19, mostly of small molecules on silicon and metals, lower against the gas than experiments do, and was off by 0.38 eV on average (76% of their mean size, or 3.7 decades in a rate at 250 °C), and rev-vdW-DF2 by 0.30 eV (59%). A second check judged r²SCAN+rVV10's mean errors by pass marks that we fixed beforehand. Its measurements are mostly of small molecules, and its desorptions mostly of weakly bound ones, near 200 K. The 55 free-energy barriers to desorption from metals were 22% off, mostly too high, which passes, but is no better than guessing one value for all (rev-vdW-DF2 was 30% off, mostly too low, and misses). Without Au and Ag r²SCAN+rVV10's error is 32%, which would miss. The 31 on bare oxides and graphite were 18% off, which passes (rev-vdW-DF2 was 29% off, and misses). The 20 prefactors of desorption were 1.5 decades off, mostly too high, which only just passes, but is no better than guessing one value for all. The 16 free-energy barriers to a first reaction on metals were 26% off, mostly too low, which misses (rev-vdW-DF2 was 26% off, mostly too low, and misses). The 14 free-energy barriers to a layer's decomposition on metals were 51% off, mostly too high, which misses, and is no better than guessing one value for all (rev-vdW-DF2 was 50% off, and misses). The worst was four times too high, in a perfect layer that left its fragments no free site, and 3 more layers gave no value. The 10 chances that a precursor reacts at a collision were 4.2 decades off, too high in 8, which misses, and is no better than guessing one value for all (rev-vdW-DF2 was 4.0 decades off, too high in 8, and misses). About half of those references are our estimates from the dose that saturates a face, whereas the calculation is for its best site. The 12 chances that H₂ or CH₄ reacts at a collision with a metal were 1.6 decades off, too high in 12, which passes (rev-vdW-DF2 was 1.0 decades off, too high in 10, and passes). The 43 full layers' densities were 27% off, which misses. On metals the outcome was right for 42 of 43 molecules that react on heating, and 18 of 27 that leave whole, which misses. Another 5 of its slowest cases hadn't ended. No rate was checked for a precursor of Mo, Ru or Hf, on a native oxide, or for any precursor on a layer.", "The layer is one packing in a small periodic cell, on an ideal slab, and a missing molecule repeats in every cell. A real layer has a range of gaps, and boundaries and dirt, and can spread aside to make room. A co-reactant can also change it, as by hydrolysing a silane's remaining ligands. So these numbers don't say whether a real film grows. No barrier in a layer has been checked against a measurement.", "Forty cases on layers were searched again, from another seed and with twice the effort. In r²SCAN+rVV10, 76 bound states moved by 0.06 eV on average (5% of the binding), and three were lower by 0.2 to 0.9 eV. 126 reactions' tops moved by 0.15 eV (13% of their mean distance from the gas's level): 12 were lower by 0.2 to 1.3 eV, and 14 higher by 0.2 to 1.0. So the fastest rate at 250 °C moved over a hundredfold on 17 of 75 faces. Both searches share their potentials and their rules for sites, and can miss the same path.", "Outside the rates, energies are electronic ones, extrapolated to no smearing, with no zero-point, thermal or entropy terms and no spin–orbit coupling. They hold for this slab and coverage, and the slab's size wasn't varied for this case.", "These are calculated steps on ideal slabs, and no forecast of whether or where a film grows, even where the methods agree. A rule that we built on such steps called 22 of 50 published cases of selective deposition rightly (44%), where always saying “no selectivity” gets 25.", "The Al₂O₃ slab isn't in its lowest form. The values here count from the slab as it was prepared, unless they say otherwise."], "doubts": ["This is one patch of 1.1 nm² of one glass, whose sites differ from each other and from other patches'."], "on_the_full_layer": {"the_layer_alone": {"room_above_the_roomiest_site_Å": 4.1, "gap_eV": {"r²SCAN+rVV10": 4.67, "HSE06-D3(BJ)": 5.73}, "band_edges_from_the_vacuum_eV": {"r²SCAN+rVV10": {"highest_filled": -6.12, "lowest_empty": -1.45}, "HSE06-D3(BJ)": {"highest_filled": -6.94, "lowest_empty": -1.21}}, "dipole_e_Å": 0.19}, "binding": {"doubts": ["Some of these results are doubtful; see the notes after them."], "value": {"quantity": "adsorption energy of the whole precursor, which is negative where it binds", "eV": {"r²SCAN+rVV10": -2.01, "HSE06-D3(BJ)": -2.2, "optB88-vdW": -2.02, "rev-vdW-DF2": -1.68}, "agreement": "The slab's 4 methods with dispersion agree on the sign, and span 0.52 eV, or 26% of r²SCAN+rVV10's value."}, "held_by": "bonding of its Mo to the face's O and hydrogen bonding of its Cl to the face's H", "shortest_distances_Å": {"its Cl to the face's H": 2.35, "its Mo to the face's O": 2.04}, "height_of_its_Mo_above_the_undisturbed_layer's_highest_heavy_atom_Å": -0.8, "bader_charge_of_the_bound_molecule_e": -0.22, "changes_among_the_surface's_own_bonds": "O69–H108 formed, and O79–H108 parted", "notes_on_the_results": {"doubts": ["A proton of the surface has already moved in the bound state, from which no path was searched, so a barrier from it is an upper limit, and a rate that waits on it a lower one."]}}, "reactions": [{"sort": "scission of its Mo–Cl bond", "equation": "MoCl₅ → MoCl₄* + Cl*", "outcome": "Its products didn't keep their bonds as DFT relaxed them."}, {"sort": "exchange of its Cl with the face's O–H", "equation": "O–H* + MoCl₅ → O–MoCl₄* + HCl", "outcome": "DFT converged a saddle, which in the learned potential leads from the whole precursor to the products. On the way in between the inhibitors, the potential found no hump that lay above both its own top of the reaction and a level 1.1 eV under the gas.", "values": [{"quantity": "energy of the saddle, from the layer and the gas apart", "eV": {"r²SCAN+rVV10": -1.13, "HSE06-D3(BJ)": -1.26, "optB88-vdW": -1.15, "rev-vdW-DF2": -0.92}, "agreement": "The slab's 4 methods with dispersion agree on the sign, and span 0.34 eV, or 30% of r²SCAN+rVV10's value."}, {"quantity": "barrier, from the bound precursor to the saddle", "eV": {"r²SCAN+rVV10": 0.88, "HSE06-D3(BJ)": 0.94, "optB88-vdW": 0.87, "rev-vdW-DF2": 0.77}, "agreement": "The slab's 4 methods with dispersion span 0.17 eV, or 19% of r²SCAN+rVV10's value."}, {"quantity": "that top less the same reaction's on the clean face, each from its own reactants apart, in its own cell and at its own best site, which needn't be the same one", "eV": {"r²SCAN+rVV10": 0.18, "HSE06-D3(BJ)": 0.19, "optB88-vdW": 0.08, "rev-vdW-DF2": 0.1}, "agreement": "The slab's 4 methods with dispersion agree on the sign, and span 0.11 eV, or 61% of r²SCAN+rVV10's value."}, {"quantity": "reaction energy with all the products on the surface, from the layer and the gas apart", "eV": {"r²SCAN+rVV10": -2.02, "HSE06-D3(BJ)": -2.31, "optB88-vdW": -2.06, "rev-vdW-DF2": -1.77}, "agreement": "The slab's 4 methods with dispersion agree on the sign, and span 0.54 eV, or 27% of r²SCAN+rVV10's value."}, {"quantity": "reaction energy with its last product in the gas, from the layer and the gas apart", "eV": {"r²SCAN+rVV10": -1.69, "HSE06-D3(BJ)": -1.98, "optB88-vdW": -1.67, "rev-vdW-DF2": -1.48}, "agreement": "The slab's 4 methods with dispersion agree on the sign, and span 0.50 eV, or 30% of r²SCAN+rVV10's value."}], "states": [{"state": "the reaction's top", "energy_eV": -1.13, "lengths_Å": {"H107–Cl141": 1.51, "Mo140–O106": 1.87, "O106–H107": 1.26, "Mo140–Cl141": 2.72}, "height_of_its_Mo_above_the_undisturbed_layer's_highest_heavy_atom_Å": -0.3, "other_changes_among_the_surface's_own_bonds": "O70–Al84 formed", "bonded_neighbours_Å": {"O106": "Al75 1.87, Mo140 1.87", "H107": "Cl141 1.51", "Mo140": "O106 1.87, Cl145 2.26, Cl144 2.28, Cl143 2.29, Cl142 2.39, Cl141 2.72", "Cl141": "H107 1.51, Mo140 2.72"}, "bader_charges_e": {"O106": -1.2, "H107": 0.52, "Mo140": 2.22, "Cl141": -0.52}, "moments_muB": {"cell": 1.0, "Mo140": 0.8}, "gap_eV": {"r²SCAN+rVV10": 0.94, "HSE06-D3(BJ)": 2.14}, "dipole_e_Å": -0.36}, {"state": "the products on the surface", "energy_eV": -2.02, "lengths_Å": {"H107–Cl141": 1.29, "Mo140–O106": 1.72, "O106–H107": 3.27, "Mo140–Cl141": 4.6}, "height_of_its_Mo_above_the_undisturbed_layer's_highest_heavy_atom_Å": -0.5, "other_changes_among_the_surface's_own_bonds": "O70–Al84 formed", "bonded_neighbours_Å": {"O106": "Mo140 1.72, Al75 1.91", "H107": "Cl141 1.29", "Mo140": "O106 1.72, Cl143 2.29, Cl144 2.32, Cl145 2.34, Cl142 2.34", "Cl141": "H107 1.29"}, "bader_charges_e": {"O106": -1.02, "H107": 0.32, "Mo140": 2.22, "Cl141": -0.33}, "moments_muB": {"cell": 1.0, "Mo140": 0.8}, "gap_eV": {"r²SCAN+rVV10": 1.77, "HSE06-D3(BJ)": 2.92}, "dipole_e_Å": -0.39}, {"state": "the surface without what leaves", "energy_eV": -1.69, "lengths_Å": {"Mo140–O106": 1.72}, "height_of_its_Mo_above_the_undisturbed_layer's_highest_heavy_atom_Å": -0.5, "other_changes_among_the_surface's_own_bonds": "O70–Al84 formed", "bonded_neighbours_Å": {"O106": "Mo140 1.72, Al75 1.89", "Mo140": "O106 1.72, Cl143 2.29, Cl145 2.31, Cl144 2.33, Cl142 2.36"}, "bader_charges_e": {"O106": -1.04, "Mo140": 2.22}, "moments_muB": {"cell": 1.0, "Mo140": 0.8}, "gap_eV": {"r²SCAN+rVV10": 1.69, "HSE06-D3(BJ)": 2.91}, "dipole_e_Å": -0.44}], "positions_Å": {"the reaction's top": "Al75 9.00 2.43 15.67; O106 9.77 2.53 17.37; H107 10.15 3.72 17.55; Mo140 9.44 2.33 19.20; Cl141 10.34 4.81 18.57; Cl142 7.15 2.95 18.95; Cl143 11.55 1.56 19.68; Cl144 8.62 0.23 19.56; Cl145 9.33 3.28 21.25"}}, {"sort": "an attack at the N that anchors the inhibitor, with a ligand going to the face's Al", "equation": "[C₇H₁₈NO₂Si]* + MoCl₅ → Cl* + [C₇H₁₈NO₂Si]MoCl₄*", "outcome": "Its products didn't keep their bonds as DFT relaxed them."}], "rates": {"celsius": [250, 400, 550], "gas_pressure_Pa": 10, "log10_collisions_with_a_site_per_second": [4.1, 4.1, 4.0], "the_whole_molecule": {"vibrations": "estimated", "entropy_of_adsorption_J_per_mol_K_at_400_C_and_1_bar": -200, "desorption": {"log10_prefactor_per_second_at_400_C": 18.3, "arrhenius_activation_energy_eV_at_400_C": {"r²SCAN+rVV10": 2.0, "rev-vdW-DF2": 1.68, "optB88-vdW": 2.01, "HSE06-D3(BJ)": 2.19}, "log10_rate_constant_per_second": {"r²SCAN+rVV10": [-1.0, 3.3, 6.0], "rev-vdW-DF2": [2.1, 5.8, 8.0], "optB88-vdW": [-1.1, 3.3, 6.0], "HSE06-D3(BJ)": [-2.8, 1.9, 4.9], "spread": [4.9, 3.9, 3.1]}}, "log10_share_of_sites_taken_if_it_did_not_react": {"r²SCAN+rVV10": [0.0, -0.1, -2.0], "rev-vdW-DF2": [0.0, -1.7, -4.0], "optB88-vdW": [0.0, -0.1, -2.0], "HSE06-D3(BJ)": [0.0, 0.0, -0.9], "spread": [0.0, 1.7, 3.1]}}, "reactions": [{"equation": "O–H* + MoCl₅ → O–MoCl₄* + HCl", "vibrations": "calculated and from the clean face and estimated", "over_its_transition_state_from_the_bound_molecule": {"log10_prefactor_per_second_at_400_C": 13.2, "arrhenius_activation_energy_eV_at_400_C": {"r²SCAN+rVV10": 0.88, "rev-vdW-DF2": 0.77, "optB88-vdW": 0.88, "HSE06-D3(BJ)": 0.94}, "log10_rate_constant_per_second": {"r²SCAN+rVV10": [4.7, 6.6, 7.8], "rev-vdW-DF2": [5.8, 7.4, 8.5], "optB88-vdW": [4.8, 6.7, 7.9], "HSE06-D3(BJ)": [4.1, 6.1, 7.4], "spread": [1.7, 1.3, 1.1]}}, "log10_reverse_rate_constant_per_second": {"r²SCAN+rVV10": [3.7, 5.4, 6.5], "rev-vdW-DF2": [4.1, 5.7, 6.7], "optB88-vdW": [3.5, 5.3, 6.4], "HSE06-D3(BJ)": [2.1, 4.2, 5.5], "spread": [2.0, 1.5, 1.2]}, "desorption_of_its_by_product": {"log10_prefactor_per_second_at_400_C": 14.8, "arrhenius_activation_energy_eV_at_400_C": {"r²SCAN+rVV10": 0.23, "optB88-vdW": 0.28, "HSE06-D3(BJ)": 0.24}, "log10_rate_constant_per_second": {"r²SCAN+rVV10": [12.6, 13.1, "at once"], "rev-vdW-DF2": [13.0, "at once", "at once"], "optB88-vdW": [12.1, 12.7, 13.1], "HSE06-D3(BJ)": [12.5, 13.1, "at once"], "spread": [0.9, null, null]}}, "log10_chance_that_a_colliding_molecule_reacts_before_it_leaves": {"r²SCAN+rVV10": [0.0, 0.0, 0.0], "rev-vdW-DF2": [0.0, 0.0, -0.1], "optB88-vdW": [0.0, 0.0, 0.0], "HSE06-D3(BJ)": [0.0, 0.0, 0.0], "spread": [0.0, 0.0, 0.1]}, "log10_rate_per_site_per_second": {"r²SCAN+rVV10": [4.0, 4.1, 4.0], "rev-vdW-DF2": [4.1, 4.1, 3.9], "optB88-vdW": [4.1, 4.1, 4.0], "HSE06-D3(BJ)": [3.8, 4.1, 4.0], "spread": [0.3, 0.0, 0.1]}}]}}, "run_times": ["annealing of the layer with the learned potential PET-MAD and D3(BJ) (139 atoms): 962 s on 16 vCPUs (Intel Xeon).", "search for the precursor's poses on the layer with the learned potential PET-MAD and D3(BJ) (145 atoms): 615 s on 16 vCPUs (Intel Xeon).", "search for the precursor's reaction in the layer with the learned potential PET-MAD and D3(BJ), 3 runs (145 atoms): 1,813 to 2,306 s each on 16 vCPUs (Intel Xeon).", "r²SCAN+rVV10 relaxation of a molecule in the DFT code, with the learned potential PET-MAD choosing the steps, 2 runs (2 to 6 atoms): 15 to 104 s each on 8 vCPUs (AMD EPYC).", "r²SCAN+rVV10 single point of a molecule in the DFT code, with a search for lower electronic states, 2 runs (2 to 6 atoms): 16 to 59 s each on 8 vCPUs (AMD EPYC).", "r²SCAN+rVV10 relaxation, with the learned potential PET-MAD choosing the steps, 12 runs (139 to 145 atoms): 36 to 762 s each on 16 vCPUs (AMD EPYC, Intel Xeon).", "anneals by molecular dynamics, and relaxations with a learned potential, and not DFT, 4 runs (145 atoms): 137 to 157 s each on one shared H100.", "r²SCAN+rVV10 single point, with a search for lower electronic states, 7 runs (139 to 145 atoms): 49 to 283 s each on 16 vCPUs (AMD EPYC, Intel Xeon).", "r²SCAN+rVV10 search for a saddle in the DFT code, with the learned potential PET-MAD choosing the steps, 2 runs (145 atoms): 256 to 1,193 s each on 16 vCPUs (Intel Xeon).", "rev-vdW-DF2 single point, with a search for lower electronic states (139 atoms): 41 s on 16 vCPUs (AMD EPYC).", "optB88-vdW single point, with a search for lower electronic states (139 atoms): 50 s on 16 vCPUs (Intel Xeon).", "HSE06-D3(BJ) single point, with a search for lower electronic states (139 atoms): 132 s on 16 vCPUs (AMD EPYC).", "rev-vdW-DF2 single point of a molecule in the DFT code, with a search for lower electronic states, 2 runs (2 to 6 atoms): 15 to 35 s each on 8 vCPUs (AMD EPYC).", "optB88-vdW single point of a molecule in the DFT code, with a search for lower electronic states, 2 runs (2 to 6 atoms): 11 to 36 s each on 8 vCPUs (AMD EPYC).", "HSE06-D3(BJ) single point of a molecule in the DFT code, with a search for lower electronic states (6 atoms): 16 s on one H200.", "HSE06-D3(BJ) single point of a molecule in the DFT code, with a search for lower electronic states (2 atoms): 14 s on 8 vCPUs (AMD EPYC).", "rev-vdW-DF2 single points on 6 structures in the DFT code, with a search for lower electronic states (145 atoms): 756 s on 16 vCPUs (Intel Xeon).", "optB88-vdW single points on 6 structures in the DFT code, with a search for lower electronic states (145 atoms): 649 s on 16 vCPUs (Intel Xeon).", "HSE06-D3(BJ) single points on 6 structures in the DFT code, with a search for lower electronic states (145 atoms): 1,744 s on 16 vCPUs (AMD EPYC).", "r²SCAN+rVV10 force constants by finite differences in the DFT code, 2 runs (139 to 145 atoms): 146 to 788 s each on 16 vCPUs (AMD EPYC).", "r²SCAN+rVV10 force constants by finite differences in the DFT code (6 atoms): 446 s on 8 vCPUs (AMD EPYC)."]}